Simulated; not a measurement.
{"formula": "K2YPuO4", "space_group": "P2/m", "property": "magnetic ground state among collinear orders", "method": {"name": "r²SCAN", "program": "dft", "known_error": "On compounds of Ce, Yb and the actinides in our tests, it told rightly whether a magnet has a net moment or is an antiferromagnet in 29 of 41, and gave moments to 30 of 43 that have no magnetic order."}, "notes": ["The moments are spins alone, and a site's is that within a sphere whose radius is about 0.4 of its atom's shortest bond.", "A label such as O2 counts that element's sites, in the structure's order.", "The values with spin–orbit coupling rest on a further run, with no atom moved and the spins started along c. All the others leave it out. A small change in an actinide's spin doesn't show that the coupling matters little.", "A partly filled 5f shell has several states in r²SCAN, and a calculation can end in one that is up to 0.1 eV per atom above the lowest, with another gap and another ranking of the magnetic orders.", "The moments on plutonium are the spins alone, without the orbital moment, which opposes the spin and is usually as large or larger. The real moments on plutonium, and their order, may be quite different, or they may vanish. With five 5f electrons plutonium's real moment is about 1 μB at most, and with six it is zero, so a larger spin here doesn't mean a larger real moment.", "The fillings of the 5f orbitals in these states weren't compared, so some of the difference between them may not be a coupling of the spins.", "r²SCAN puts the filled 5f levels of plutonium too high and the empty ones too low, so the real gap may be much wider than r²SCAN's, as it was by 1.5 to 2 eV in our tests of three dioxides.", "With spin–orbit coupling a gap in r²SCAN is usually too narrow, so it needn't be nearer the real one than the gap without."], "caution": "Some of these results are doubtful; see the notes after them.", "structure": {"cell": {"a": 6.14, "b": 3.509, "c": 6.527, "beta": 108.29}, "sites": [["K", "1a", 0, 0, 0], ["K", "1e", 0.5, 0.5, 0], ["Y", "1f", 0, 0.5, 0.5], ["Pu", "1g", 0.5, 0, 0.5], ["O", "2m", 0.2221, 0, 0.6877], ["O", "2n", 0.2612, 0.5, 0.3107]], "relaxed_in": "r²SCAN", "starting_structure": "a calculated one from the Alexandria database"}, "values": {"magnetic_order": "antiferromagnetic", "kind_of_order_is_decided_in_this_method": true, "net_moment_μB_per_formula_unit": 0.0, "site_moments_μB": {"Pu": [4.37, -4.37], "O2": [0.03, -0.03, 0.0]}, "with_spin_orbit": {"sizes_of_spin_moments_μB": {"Pu": 4.2}}, "without_it_on_the_same_k_points": {"sizes_of_spin_moments_μB": {"Pu": 4.37}}, "list_of_orders": [{"order": "the ground state's order (spins opposed in half of the Pu–Pu pairs at 3.54 Å, all at 6.09 Å and none at 6.52 Å)", "energy_meV_per_magnetic_atom": -15.4}, {"order": "spins opposed in half of the Pu–Pu pairs at 3.54 Å, half at 6.09 Å and all at 6.52 Å", "energy_meV_per_magnetic_atom": -13.2}, {"order": "spins opposed in half of the Pu–Pu pairs at 3.54 Å, half at 6.09 Å and half at 6.52 Å", "energy_meV_per_magnetic_atom": -13.0}, {"order": "spins opposed in half of the Pu–Pu pairs at 3.54 Å, all at 6.09 Å and half at 6.52 Å", "energy_meV_per_magnetic_atom": -12.8}, {"order": "spins opposed in all of the Pu–Pu pairs at 3.54 Å, all at 6.09 Å and all at 6.52 Å", "energy_meV_per_magnetic_atom": -3.8}, {"order": "parallel spins", "energy_meV_per_magnetic_atom": 0}]}, "ground_state": {"method": "r²SCAN", "program": "dft", "energy_above_hull_meV_per_atom": 5}, "notes_on_the_results": {"notes": ["By their coarse meshes of k-points, the list's energies can be several meV off.", "Spins are opposed in half of the Pu–Pu pairs at 3.51 Å. The spins form (210) layers 2.2 Å apart, two up and two down.", "This is the lowest state found from 12 collinear starts. The list's distances and energies, per Pu, are from rougher runs with fewer k-points, on the structure relaxed from parallel spins. With the two compared states relaxed and with the full k-points, this state lies 23 meV per Pu below parallel spins. The list leaves out further states, from −3.7 up.", "The ground state's band edges weren't searched for again with spin–orbit coupling, so its gap with that may be too wide."]}}